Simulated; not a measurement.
{"step": "TiCl4* + SiCl3* → TiCl3* + SiCl4*", "face": "TiSi(210)", "about": "Part of a network of reactions for the thermal atomic layer deposition of TiSi on itself. The slab was cut from the crystal at rev-vdW-DF2's lattice (a = 6.520, b = 3.632, c = 4.994 Å), and is 8.2 Å thick, with its lowest 56% of atoms held and Si outermost. In rev-vdW-DF2 it had the lowest surface energy of 38 endings of 9 low-index faces that aren't polar, each in its smallest cell, at chemical potentials midway between those of the film's equilibria with its two neighbouring solids. In rev-vdW-DF2's tests of this slab with Cl, CO and an adatom, a finer k-mesh than the energies' moved an energy of adsorption by up to 0.005 eV (0.3%), a wider cell (where the site was the same) by 0.006 eV (0.4%), and more held layers by 0.03 eV (1.6%), where the percentages are of those energies' mean size.", "method": "Plane-wave PAW DFT in our DFT code. rev-vdW-DF2 made the structures and vibrations, from starts that learned potentials proposed, and r²SCAN+rVV10, optB88-vdW and RPBE are single points on those structures. optB88-vdW is close kin to rev-vdW-DF2, so their agreement shows little, and RPBE has no dispersion, so it binds large fragments too weakly. A star marks what is adsorbed. Each fragment is alone in its cell on a clean face, where a film that grows is crowded and rough. Energies are electronic, with no zero-point energy unless they say so. The slab is Ti32Si32, with its lowest 36 atoms held, in a cell of 0.97 nm² by 27.5 Å, with a dipole correction. Its k-mesh is 2×2 shifted for structures and 3×3 shifted for energies, which are extrapolated from a Gaussian smearing of 0.2 eV. Each energy had a search for lower electronic states. rev-vdW-DF2's also tested for a magnet, and the other methods have spin only where it found one. Wavenumbers are with the slab held still, so by the reduced mass the stretch of a bond to one of its atoms is too low, by up to about half where that atom is much the lighter. Reactants and products are each at their lowest found, and apart, from runs that aren't among those timed here. For a metal complex that any cycle doses, a whole silane, H2, O2, O3 and N2O, that is only among the forms in which it lands from the gas. Atoms count as bonded within 1.22 times the sum of their covalent radii plus 0.1 Å, and hollows of different stacking aren't told apart.", "search": "The learned potential PET-MAD began 18 scans and 40 guesses with the bonds half made, and refined the lowest, which it also tried at 24 other places. Another learned potential climbed from 32 copies of the lowest tops. DFT tried 2 of the lowest paths, and a lower one may exist. Moves between sites and conformers are taken to be faster than the step. One calculator jumped between all these structures, which is the likely cause of any warning on its trajectory's energy.", "known_errors": ["Against 15 barriers of small molecules on Ru, Rh, Ir and NiAl, derived from measurements (three are those of functionals that match molecular beams, one of them RPBE), the mean absolute error was 0.41 eV (46% of the mean size) in rev-vdW-DF2, 0.50 (55%) in r²SCAN+rVV10, 0.35 (39%) in optB88-vdW and 0.16 (18%) in RPBE. On average rev-vdW-DF2 put the 7 from the gas 0.56 eV (77%) too low, the 5 splittings on the surface 0.29 eV (31%) too low and the 3 recombinations 0.28 eV (22%) too high. In rev-vdW-DF2, 29 differences between them of over 0.2 eV (0.87 on average) were 58% off, and 86% had the right sign. So rev-vdW-DF2 missed our pass mark (0.2 eV and 25%, with differences under 50% off and 85% right in sign). RPBE met it. Trends between faces are barely tested. No measured case had a halogen, a precursor or a large ligand, or was on Mo or a silicide.", "In all 26 whole reactions that were checked against tabulated enthalpies (of metal halides, carbonyls and RuO₄), all four methods put the way from the gaseous precursor to the film too far uphill, by a mean 1.6 to 1.9 eV a molecule (47% to 57% of the mean size). Their spread doesn't show this error, and how it's shared among the steps is unknown.", "A random 162 steps were searched again on PET-MAD alone, about three times as hard and from another seed. In rev-vdW-DF2 its top was over 0.1 eV lower (about 14% of a typical barrier) in 24, and that much higher in 11. Only 10 of the lower ones were converged saddles that lead to the products, and those were at most 0.5 eV lower.", "As a test of the program alone, VASP made r²SCAN+rVV10 single points on the same structures for 1099 steps of smaller fragments without spin. Its barriers differed from our DFT code's by a mean 0.004 eV (0.6% of their mean size), and by at most 0.03."], "outcome": "The top is a saddle that was converged on DFT's forces, with a negative curvature along its mode. DFT relaxations from its two sides gave the structures before and after it. Those could stop at 0.05 eV/Å, so either may be a shelf and no true minimum.", "top_above_the_reactants_eV": {"rev-vdW-DF2": 2.02, "r²SCAN+rVV10": 1.97, "optB88-vdW": 2.01, "RPBE": 2.06, "range": "0.09 eV, 4% of their mean size (0.05 eV without RPBE)"}, "reaction_energy_eV": {"rev-vdW-DF2": 1.61, "r²SCAN+rVV10": 1.41, "optB88-vdW": 1.57, "RPBE": 0.95, "range": "0.66 eV, 48% of their mean size (0.20 eV without RPBE)", "signs": "agree"}, "rates": {"about": "By transition-state theory, at kT/h over the highest in free energy of the top and the two sides, with no tunnelling, diffusion or count of equivalent paths. Where two fragments meet, a constant is per site, and is to be multiplied by both coverages. The adsorbate's atoms vibrate harmonically on a rigid slab, with imaginary modes and those under 50 cm⁻¹ raised to that, which understates the entropy of what is loosely bound.", "°C": [200, 300, 400], "forward": {"rev-vdW-DF2_zero_point_change_to_the_top_eV": 0.01, "rev-vdW-DF2_prefactor_over_the_top_at_300_°C_per_s": "2.8e+12", "log10_rate_constant_per_s": {"rev-vdW-DF2": [-9.2, -5.4, -2.8], "r²SCAN+rVV10": [-8.6, -5.0, -2.4], "optB88-vdW": [-9.1, -5.3, -2.7], "RPBE": [-9.6, -5.8, -3.1], "range": [1.0, 0.8, 0.7], "range_without_RPBE": [0.6, 0.4, 0.4]}}, "backward": {"rev-vdW-DF2_zero_point_change_to_the_top_eV": -0.01, "rev-vdW-DF2_prefactor_over_the_top_at_300_°C_per_s": "5.2e+11", "log10_rate_constant_per_s": {"rev-vdW-DF2": [7.4, 8.2, 8.7], "r²SCAN+rVV10": [5.9, 6.9, 7.6], "optB88-vdW": [7.1, 8.0, 8.5], "RPBE": [0.1, 2.1, 3.6], "range": [7.3, 6.1, 5.1], "range_without_RPBE": [1.5, 1.3, 1.1]}}}, "in_rev-vdW-DF2": {"apart": {"TiCl4*": "Ti to 2 Si and 3 Ti; Cl to 1 Ti (×3)", "SiCl3*": "Cl to 1 Ti (×2); Si to 1 Ti", "TiCl3*": "Ti to 2 Si and 3 Ti; Cl to 1 Ti (×3)", "SiCl4*": "Cl to 1 Ti"}, "along_the_path": {"before": {"eV_against_the_top_on_the_structures_mesh": -1.33, "parting_Ti1–Cl3_Å": 2.39, "forming_Cl3–Si7_Å": 3.43, "bonded": "Ti to 2 Si and 3 Ti; Cl to 1 Ti (×5); Si to 1 Si"}, "top": {"eV_against_the_top_on_the_structures_mesh": 0.0, "parting_Ti1–Cl3_Å": 2.81, "forming_Cl3–Si7_Å": 2.18, "bonded": "Ti to 2 Si and 3 Ti; Cl to 1 Ti (×5)"}, "after": {"eV_against_the_top_on_the_structures_mesh": -0.45, "parting_Ti1–Cl3_Å": 4.17, "forming_Cl3–Si7_Å": 2.03, "bonded": "Ti to 2 Si and 3 Ti; Cl to 1 Ti (×4)"}}, "at_the_top": {"bonds_to_the_slab_Å": {"Ti1–Si(s)": [2.46, 2.76], "Ti1–Ti(s)": [3.08, 3.21, 3.26], "Cl2–Ti(s)": [2.45], "Cl3–Ti(s)": [2.67], "Cl4–Ti(s)": [2.72], "Cl5–Ti(s)": [2.52], "Cl6–Ti(s)": [2.63]}, "own_bonds_Å": {"Ti1–Cl2": 2.4, "Ti1–Cl3": 2.81, "Ti1–Cl4": 2.37, "Ti1–Cl5": 2.39, "Cl3–Si7": 2.18, "Cl6–Si7": 2.1, "Si7–Cl8": 2.05, "Si7–Cl9": 2.05}, "bader_charge_e": -0.77, "bader_charges_e": {"Ti1": 1.46, "Cl2": -0.65, "Cl3": -0.75, "Cl4": -0.65, "Cl5": -0.67, "Cl6": -0.74, "Si7": 2.62, "Cl8": -0.71, "Cl9": -0.7}, "work_function_eV": {"clean": 4.59, "with_it": 4.56}, "d_band_centre_of_the_bonded_atoms_when_clean_eV": 1.04, "largest_move_of_a_slab_atom_Å": 0.26, "wavenumbers_cm-1": "99i 37 51 56 70 81 90 91 105 114 129 148 155 169 177 185 195 197 208 222 280 284 298 332 450 526 556", "structure_Å": "Ti1 0.00 0.00 1.54; Cl2 -0.51 2.27 2.16; Cl3 2.44 1.32 1.94; Cl4 -2.29 -0.37 2.01; Cl5 1.45 -1.76 2.24; Cl6 5.70 1.67 2.28; Si7 4.15 0.45 2.99; Cl8 3.72 1.12 4.88; Cl9 4.81 -1.47 3.24; Si(s) 0.18 0.05 -0.91; Ti(s) -2.38 0.04 -0.68; Ti(s) -0.37 2.46 -0.27; Ti(s) 1.84 -1.92 -0.24; Si(s) -0.76 -2.05 -0.14; Ti(s) 2.48 1.19 -0.72; Ti(s) 5.67 1.40 -0.33"}}, "notes": ["SiCl4* is taken as it lands from the gas, with no full bond from its Si to the slab. A form with one may be much lower, and may be the one in which it lands on another face."], "run_times": ["a search for a fragment's poses with the learned potential PET-MAD (69 atoms): 496 s on 16 vCPUs (AMD EPYC).", "a search for a step's saddles with the learned potential PET-MAD (73 atoms): 1,670 s on 16 vCPUs (Intel Xeon).", "rev-vdW-DF2 search for a saddle and its ends in our DFT code, with the learned potential PET-MAD choosing the steps (73 atoms): 583 s on 16 vCPUs (AMD EPYC).", "rev-vdW-DF2 relaxation of a slab in our DFT code (64 atoms): 52 s on 16 vCPUs (Intel Xeon).", "rev-vdW-DF2 single point on a slab in our DFT code, with a search for lower electronic states, 3 runs (64 to 73 atoms): 33 to 312 s each on 16 vCPUs (AMD EPYC, Intel Xeon).", "r²SCAN+rVV10 single point on a slab in our DFT code, with a search for lower electronic states, 2 runs (64 to 73 atoms): 89 to 154 s each on 16 vCPUs (AMD EPYC).", "optB88-vdW single point on a slab in our DFT code, with a search for lower electronic states, 2 runs (64 to 73 atoms): 39 to 43 s each on 16 vCPUs (AMD EPYC, Intel Xeon).", "RPBE single point on a slab in our DFT code, with a search for lower electronic states, 2 runs (64 to 73 atoms): 32 to 33 s each on 16 vCPUs (AMD EPYC).", "searches for saddles and their ends with a learned potential, and not DFT (73 atoms): 42 s on one shared H100.", "rev-vdW-DF2 force constants of an adsorbate by finite differences in our DFT code, 2 runs (73 atoms): 240 to 328 s each on 16 vCPUs (AMD EPYC)."]}